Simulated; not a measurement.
{"material": "amorphous SiO₂/largely crystalline HfO₂ with an oxide layer of 75% Pm and 25% Pb", "family": "dipole layers between amorphous silica and largely crystalline hafnia", "design": {"dopant": "Pm", "codopant": "Pb", "share": 25}, "added_cations_1e14_per_cm2": {"Pb": 1.81, "Pm": 5.44}, "method": "Learned potentials made this structure. NEP89 quenched the two films, and PET-MAD relaxed them, and then, with every mass set to 25 u, melted the middle of the stack at 5000 K, held it at 3200 K for 4.5 ps, cooled it to 1400 K in 9 ps and then to 100 K, and relaxed it. r²SCAN in our DFT code at 500 eV (PAW, Γ point, dipole correction) then relaxed it for up to 12 steps, towards 0.12 eV/Å. Atoms tagged 0 stayed where the potentials put them, and those tagged 2 moved as one body. The undoped stacks' and crystalline oxides' values were calculated beforehand in our DFT code, with the same PAW files. A threshold shift is the vacuum step of a blank, which is the same stack with a layer of HfO₂, less this stack's. The learned potential is poor for open 4f shells, so it melted La in place of Pm, and only the DFT relaxation tells the two apart. There Pm is trivalent, with its 4f electrons held in the core, so their levels are left out of the gap.", "check_against_measurements": "This method missed its check: for six elements, differences between mean shifts were 0.32 V off, where 0.25 was allowed and predicting no change gives 0.44. That supports a large change's direction, and not its size. The other quantities are unchecked. No measured shift was compared for Pb. No measured shift was compared for Pm.", "limits": "There is no silicon channel, gate metal or fixed charge, and the layer was put at the interface by hand. The potentials have no explicit long-range electrostatics. PET-MAD's energies favour large dipoles more than r²SCAN's do, so it probably exaggerates differences between layers. The slab's free faces can set its gap. The melt's height is fixed by an assumed volume for each oxide, which the added thickness mostly repeats.", "note": "This is one small glass. Its step scatters from glass to glass by 0.6 to 1.2 V, depending on the layer, so only the mean of many is a prediction. A state's shares are as our DFT code divides it among the atoms, and another division would give other shares.", "caution": "Some of these results are doubtful; see the notes after them.", "zero_of_the_shifts": "The blank only adds HfO₂ to HfO₂, which should shift nothing, yet its vacuum step lies 0.26 ± 0.05 V from that of the stack with no layer, for an unknown cause. So the zero of these shifts is unsure by about that much, and those from the blank were mostly more negative than the measured ones.", "threshold_shift_of_all_cells_V": {"mean": -0.621, "standard_error": 0.069, "cells": 128, "mean_from_the_stack_with_no_layer": -0.356}, "r2SCAN": {"vacuum_step_hafnia_less_silica_eV": -2.006, "slab_gap_eV": 3.272, "highest_filled_state_shares": {"O": 0.8, "Si": 0.03, "Hf": 0.01, "Pb": 0.15, "Pm": 0.01}, "lowest_empty_state_shares": {"O": 0.4, "Si": 0.0, "Hf": 0.59, "Pb": 0.0, "Pm": 0.0}, "threshold_shift_V": 0.332, "largest_force_left_eV_per_angstrom": 0.118, "dopants": {"Pb": {"effective_coordination_number": 3.97, "oxygen_bond_angstrom": 2.426, "share_of_its_oxygens_on_Si": 0.89, "share_of_its_oxygens_on_Hf": 0.11}, "Pm": {"effective_coordination_number": 5.22, "oxygen_bond_angstrom": 2.362, "share_of_its_oxygens_on_Si": 0.39, "share_of_its_oxygens_on_Hf": 0.64}}, "Si_O_Si_bridges": 41, "oxygens_on_one_Si": 14, "O_O_bonds": 0}, "structure_from_the_learned_potentials": {"cell_angstrom": [10.5, 10.5, 30.0], "elements": "O O O Si O O O Si Si Si O O O O Si O O O O O O O O O O Si Si O O O Si Si O Si O O Si O O O Si Si Si O Si O O Si O O O O O O O O Si O Si O O Si Si O Si O Si Si O Si O O O Hf O O Hf O O Hf O O O Hf O O Hf Hf Hf O O Hf Hf O O O Hf Hf O O O O O O O Hf O Hf Hf Hf O O O O O O O Hf O O Hf O O Hf O Hf O O O Hf Hf O Hf O O O O O O O O Hf Hf O O O Pb O Pm O Pm O O Pm Pm O O Pb O Pm O Pm O", "tags": "1001110110101101100000101001101011100010000010100111001000101100001101112212211111121222211122112122221221111212122211112211211111112121122221211111111111111111111", "positions_angstrom": [[8.592, 10.282, 12.333], [8.244, 7.063, 5.408], [1.873, 1.411, 7.227], [5.12, 0.448, 12.544], [3.857, 5.542, 12.316], [2.267, 6.233, 10.404], [1.326, 9.439, 7.496], [7.142, 6.569, 11.07], [9.508, 2.535, 9.847], [7.905, 9.722, 8.703], [8.416, 8.338, 16.248], [9.821, 8.393, 6.686], [8.012, 7.929, 11.459], [0.252, 7.04, 16.023], [4.308, 3.884, 6.616], [3.932, 4.966, 15.298], [7.5, 5.593, 12.282], [9.495, 9.501, 9.033], [7.973, 9.884, 5.492], [5.726, 4.216, 5.893], [7.394, 2.097, 5.76], [3.8, 10.243, 7.721], [3.556, 0.182, 12.203], [7.485, 3.846, 7.809], [7.498, 5.988, 9.597], [7.238, 3.66, 6.196], [0.405, 1.994, 6.976], [7.938, 2.069, 10.042], [5.969, 9.104, 16.75], [1.698, 5.361, 7.963], [4.505, 7.061, 12.336], [2.68, 9.256, 8.344], [3.063, 3.788, 10.602], [2.644, 9.518, 11.554], [9.34, 4.19, 9.721], [7.784, 0.582, 7.822], [1.443, 4.853, 6.432], [3.001, 4.612, 5.922], [5.711, 1.25, 11.285], [8.394, 4.509, 5.418], [8.338, 4.94, 8.667], [3.43, 1.327, 7.616], [1.965, 6.646, 8.902], [0.536, 7.417, 8.959], [7.427, 9.474, 11.613], [4.382, 4.26, 8.22], [10.25, 2.184, 11.229], [0.031, 8.687, 8.088], [7.431, 8.528, 7.664], [2.536, 9.59, 9.936], [3.318, 8.129, 12.092], [5.172, 7.08, 13.804], [0.649, 3.451, 6.339], [0.347, 5.81, 5.629], [7.066, 9.789, 10.051], [4.195, 2.248, 6.529], [9.213, 5.822, 5.944], [9.158, 5.789, 7.571], [6.724, 2.481, 11.039], [9.852, 1.128, 6.096], [1.281, 4.835, 12.46], [10.046, 8.486, 15.876], [8.248, 0.815, 6.268], [3.086, 7.684, 8.283], [8.273, 8.459, 6.249], [10.147, 2.132, 8.371], [2.508, 5.031, 11.494], [4.247, 3.376, 9.582], [3.798, 1.894, 9.088], [7.062, 7.918, 17.004], [1.145, 9.638, 12.149], [5.59, 7.052, 11.117], [9.173, 0.976, 22.317], [5.249, 9.812, 23.017], [9.692, 5.545, 20.569], [3.975, 2.67, 24.215], [5.448, 6.133, 22.705], [1.819, 7.95, 18.683], [9.517, 7.825, 21.876], [5.558, 5.918, 18.735], [1.642, 0.441, 18.585], [6.604, 2.665, 20.17], [4.619, 4.265, 18.28], [2.868, 7.695, 23.961], [6.04, 9.564, 12.501], [1.081, 4.346, 22.522], [5.342, 2.599, 22.675], [7.802, 0.933, 23.853], [0.411, 6.342, 22.505], [9.167, 9.711, 20.221], [3.04, 9.282, 15.731], [7.696, 0.754, 20.367], [2.628, 4.348, 23.824], [3.429, 9.65, 24.41], [8.9, 3.608, 22.02], [7.181, 6.877, 21.702], [0.01, 2.544, 22.782], [2.425, 0.782, 20.44], [6.048, 8.081, 23.506], [6.897, 5.92, 24.202], [3.835, 4.253, 22.179], [6.363, 4.318, 22.298], [7.872, 4.513, 14.944], [8.762, 9.454, 23.815], [1.174, 8.29, 23.052], [2.305, 0.301, 16.61], [3.988, 1.471, 17.075], [8.459, 3.854, 20.01], [5.544, 9.316, 19.092], [8.024, 7.554, 23.376], [7.245, 3.002, 12.464], [9.171, 2.602, 24.334], [5.291, 1.193, 13.959], [1.498, 2.678, 24.387], [1.599, 6.104, 24.266], [1.152, 0.687, 22.846], [7.122, 7.934, 18.679], [8.51, 7.115, 20.161], [1.235, 9.557, 20.763], [4.567, 6.166, 20.469], [10.26, 9.783, 22.253], [3.902, 7.723, 22.303], [3.817, 9.664, 20.057], [8.69, 3.381, 16.245], [6.186, 10.49, 24.592], [5.313, 2.382, 18.464], [6.369, 9.453, 20.865], [1.218, 2.306, 20.922], [6.31, 6.504, 16.741], [3.091, 7.705, 20.202], [0.353, 9.216, 18.898], [3.803, 2.126, 19.84], [7.935, 4.246, 23.7], [9.017, 1.978, 19.605], [6.466, 0.871, 22.288], [1.809, 6.41, 21.015], [1.79, 4.942, 18.046], [6.696, 2.685, 24.183], [9.327, 5.979, 23.712], [3.852, 0.873, 22.339], [4.053, 5.961, 24.224], [0.078, 5.714, 17.557], [2.728, 1.069, 23.985], [1.547, 1.5, 15.285], [5.692, 3.542, 10.316], [6.805, 2.657, 16.979], [10.393, 7.814, 12.511], [0.076, 4.254, 16.027], [6.654, 0.696, 15.671], [6.474, 0.534, 18.667], [2.399, 3.634, 16.064], [10.115, 9.057, 14.371], [8.777, 1.65, 15.221], [2.479, 4.236, 20.237], [4.016, 7.329, 15.873], [4.414, 7.63, 18.451], [0.22, 9.625, 16.856], [9.326, 4.191, 12.737], [7.273, 5.476, 19.549], [10.322, 0.854, 13.359], [9.124, 4.369, 18.09], [5.884, 4.611, 13.889], [9.764, 7.435, 18.569]]}, "structure_after_r2SCAN": {"cell_angstrom": [10.5, 10.5, 30.0], "elements": "O O O Si O O O Si Si Si O O O O Si O O O O O O O O O O Si Si O O O Si Si O Si O O Si O O O Si Si Si O Si O O Si O O O O O O O O Si O Si O O Si Si O Si O Si Si O Si O O O Hf O O Hf O O Hf O O O Hf O O Hf Hf Hf O O Hf Hf O O O Hf Hf O O O O O O O Hf O Hf Hf Hf O O O O O O O Hf O O Hf O O Hf O Hf O O O Hf Hf O Hf O O O O O O O O Hf Hf O O O Pb O Pm O Pm O O Pm Pm O O Pb O Pm O Pm O", "tags": "1001110110101101100000101001101011100010000010100111001000101100001101112212211111121222211122112122221221111212122211112211211111112121122221211111111111111111111", "positions_angstrom": [[8.4, 10.409, 12.275], [8.244, 7.063, 5.408], [1.873, 1.411, 7.227], [5.116, 0.391, 12.507], [3.988, 5.49, 12.158], [2.272, 6.225, 10.393], [1.326, 9.439, 7.496], [7.174, 6.584, 11.038], [9.504, 2.518, 9.837], [7.905, 9.722, 8.703], [8.295, 7.759, 15.646], [9.821, 8.393, 6.686], [8.054, 7.934, 11.425], [0.164, 6.503, 15.441], [4.308, 3.884, 6.616], [3.884, 4.621, 14.909], [7.462, 5.603, 12.259], [9.495, 9.501, 9.033], [7.973, 9.884, 5.492], [5.726, 4.216, 5.893], [7.394, 2.097, 5.76], [3.8, 10.243, 7.721], [3.544, 0.145, 12.201], [7.485, 3.846, 7.809], [7.536, 6.005, 9.578], [7.238, 3.66, 6.196], [0.405, 1.994, 6.976], [7.942, 2.044, 10.031], [5.859, 8.492, 16.19], [1.698, 5.361, 7.963], [4.595, 7.015, 12.202], [2.68, 9.256, 8.344], [3.033, 3.755, 10.569], [2.695, 9.454, 11.519], [9.334, 4.174, 9.72], [7.784, 0.582, 7.822], [1.443, 4.853, 6.432], [3.001, 4.612, 5.922], [5.703, 1.203, 11.257], [8.394, 4.509, 5.418], [8.338, 4.94, 8.667], [3.43, 1.327, 7.616], [1.965, 6.646, 8.902], [0.536, 7.417, 8.959], [7.385, 9.441, 11.567], [4.382, 4.26, 8.22], [10.274, 2.123, 11.195], [0.031, 8.687, 8.088], [7.431, 8.528, 7.664], [2.581, 9.61, 9.917], [3.395, 8.069, 12.002], [5.267, 6.97, 13.666], [0.649, 3.451, 6.339], [0.347, 5.81, 5.629], [7.013, 9.747, 10.012], [4.195, 2.248, 6.529], [9.213, 5.822, 5.944], [9.158, 5.789, 7.571], [6.711, 2.442, 11.013], [9.852, 1.128, 6.096], [1.363, 4.924, 12.47], [9.93, 7.934, 15.296], [8.248, 0.815, 6.268], [3.086, 7.684, 8.283], [8.273, 8.459, 6.249], [10.147, 2.132, 8.371], [2.57, 5.018, 11.47], [4.245, 3.367, 9.572], [3.798, 1.894, 9.088], [6.94, 7.275, 16.355], [1.171, 9.457, 12.026], [5.64, 7.105, 10.973], [9.075, 0.192, 21.668], [5.151, 9.029, 22.369], [9.542, 4.816, 20.078], [3.877, 1.886, 23.567], [5.35, 5.35, 22.056], [1.694, 7.117, 17.991], [9.4, 7.075, 21.236], [5.456, 5.168, 18.039], [1.583, -0.307, 18.029], [6.523, 1.894, 19.627], [4.548, 3.502, 17.61], [2.77, 6.912, 23.313], [5.998, 9.475, 12.476], [0.983, 3.562, 21.874], [5.244, 1.816, 22.026], [7.704, 0.15, 23.205], [0.313, 5.558, 21.856], [9.13, 9.009, 19.593], [2.785, 8.751, 15.126], [7.628, 0.038, 19.738], [2.53, 3.565, 23.176], [3.331, 8.867, 23.762], [8.8, 2.803, 21.389], [7.063, 6.081, 21.062], [-0.088, 1.76, 22.133], [2.374, 0.02, 19.85], [5.95, 7.298, 22.858], [6.799, 5.137, 23.554], [3.737, 3.469, 21.531], [6.265, 3.535, 21.649], [8.021, 4.13, 14.778], [8.664, 8.67, 23.167], [1.076, 7.507, 22.404], [2.171, -0.225, 16.049], [3.812, 0.917, 16.582], [8.377, 3.138, 19.409], [5.466, 8.59, 18.466], [7.926, 6.771, 22.728], [7.198, 3.014, 12.422], [9.073, 1.819, 23.686], [5.361, 1.067, 13.937], [1.4, 1.895, 23.739], [1.501, 5.321, 23.617], [1.054, -0.097, 22.198], [7.012, 7.189, 18.028], [8.386, 6.36, 19.526], [1.2, 8.741, 20.145], [4.468, 5.387, 19.777], [10.162, 9.0, 21.605], [3.804, 6.939, 21.655], [3.738, 8.877, 19.441], [8.786, 2.805, 15.903], [6.088, 9.706, 23.944], [5.255, 1.655, 17.883], [6.333, 8.676, 20.216], [1.15, 1.551, 20.294], [6.196, 5.861, 16.049], [2.985, 6.913, 19.537], [0.278, 8.484, 18.301], [3.754, 1.404, 19.312], [7.837, 3.463, 23.052], [8.925, 1.27, 18.942], [6.368, 0.088, 21.64], [1.73, 5.601, 20.373], [1.88, 4.284, 17.575], [6.598, 1.902, 23.535], [9.229, 5.195, 23.064], [3.754, 0.09, 21.691], [3.956, 5.178, 23.575], [0.211, 5.154, 16.99], [2.63, 0.286, 23.337], [1.492, 1.105, 14.814], [5.691, 3.508, 10.289], [6.886, 2.003, 16.554], [10.575, 7.444, 12.036], [0.208, 3.678, 15.547], [6.907, 0.094, 15.184], [6.404, -0.19, 18.048], [2.559, 3.078, 15.69], [9.992, 8.606, 13.851], [8.919, 1.107, 14.871], [2.399, 3.435, 19.675], [3.849, 6.882, 15.459], [4.32, 6.899, 17.798], [0.044, 9.047, 16.343], [9.329, 4.154, 12.698], [7.176, 4.707, 18.841], [10.362, 0.584, 13.046], [9.311, 3.761, 17.666], [5.999, 4.586, 13.823], [9.668, 6.723, 18.008]]}, "notes_on_the_results": {"known_limit": "Where our DFT code holds a lanthanide's 4f shell in the core, it uses pslibrary's PAW files with an added f projector. That projector was set by agreement with VASP, so a repeat in VASP isn't wholly independent. "}, "run_times": ["melt and quench of 2 cells with the learned potential PET-MAD, 64 runs (163 atoms): 2,333 to 4,987 s each on 4 vCPUs (AMD EPYC, Intel Xeon).", "r²SCAN relaxation in our DFT code, 128 runs (163 atoms): 156 to 1,598 s each on 16 vCPUs (AMD EPYC, Intel Xeon).", "HSE06 single point in our DFT code, 4 runs (163 atoms): 1,265 to 1,348 s each on 16 vCPUs (AMD EPYC, Intel Xeon)."]}